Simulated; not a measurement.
{"formula": "Cs2In2(Te4O10)(TeO3)2", "space_group": "P-1", "property": "the gap in a hybrid made for molecules, with unscreened exchange at long range", "method": {"name": "a long-range corrected hybrid, starting from the crystal as relaxed in r²SCAN", "program": "dft", "settings": {"hybrid": "LC-wPBE"}, "run_in": "LC-ωPBE", "as_run": ["The DFT code calculated the crystal as relaxed in r²SCAN, with no atom moved, in LC-ωPBE, which has no exact exchange at short range and 100% at long range, on PBE."], "in_general": "CAM-B3LYP (Yanai et al., 2004) and LC-ωPBE (Vydrov and Scuseria, 2006) lack a crystal's screening. Spin–orbit coupling and zero-point motion are left out. Allowing for those, in our tests CAM-B3LYP's gaps were 1 to 3 eV too wide in semiconductors and main-group oxides, and LC-ωPBE's 4 to 5, reaching 5 and 7 with partly filled d shells. CAM-B3LYP was within about 1 eV in alkali halides and alkaline-earth fluorides. The DFT code gives the levels and the moments. Our own scripts find the band edges, taking levels between the k-mesh's points from a like hybrid of shorter range."}, "notes": ["The DFT code calculated the crystal as relaxed in r²SCAN, with no atom moved, in LC-ωPBE, which has no exact exchange at short range and 100% at long range, on PBE."], "structure": {"cell": {"a": 5.831, "b": 7.849, "c": 11.349, "alpha": 79.27, "beta": 89.44, "gamma": 70.03}, "sites": [["Cs", "2i", 0.1743, 0.6128, 0.3385], ["In", "1a", 0, 0, 0], ["In", "1f", 0.5, 0, 0.5], ["Te", "2i", 0.0721, 0.8276, 0.6524], ["Te", "2i", 0.2191, 0.5136, 0.9206], ["Te", "2i", 0.4856, 0.0227, 0.1655], ["O", "2i", 0.1108, 0.4708, 0.1016], ["O", "2i", 0.1683, 0.222, 0.4278], ["O", "2i", 0.1724, 0.7611, 0.9194], ["O", "2i", 0.2278, 0.5778, 0.7341], ["O", "2i", 0.2413, 0.127, 0.9025], ["O", "2i", 0.2761, 0.8928, 0.1477], ["O", "2i", 0.2884, 0.8168, 0.5296], ["O", "2i", 0.4076, 0.0775, 0.6733]], "relaxed_in": "r²SCAN", "starting_structure": "a measured one from the Crystallography Open Database"}, "values": {"band_gap_by_LC-ωPBE_in_eV": 9.55}, "notes_on_the_results": {"notes": ["Band gap (LC-ωPBE): 9.55 eV, indirect, from a point near k = (0.22, 0.54, 0.47) to a point near k = (0.5, 0.3, 0.33). The least direct gap is 9.64 eV, at a point near k = (0.43, 0.62, 0.54). r²SCAN's own gap is 3.55 eV, and its least direct gap is 3.60 eV. Here k is in the reciprocal axes of the conventional cell."]}, "run_times": {"this_calculation": ["LC-ωPBE single point (26 atoms, 18 k-points): 3.2 min on 16 vCPUs (AMD EPYC).", "The DFT code, double-range-separated hybrid single point with band energies (26 atoms, 18 k-points, bands at 9 k-points): 5.8 min on 16 vCPUs (AMD EPYC).", "Together these used 2.4 vCPU-hours."]}}